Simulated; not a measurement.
{"formula": "NiS2", "space_group": "P2_1/c", "property": "orbital make-up of the electronic states", "method": {"name": "r²SCAN+rVV10, with Löwdin's projections of the states", "program": "our DFT code", "known_error": "In our tests on 61 crystals, our DFT code and VASP agreed within 0.05 eV on a centre and 1 point on a share nine times in ten, but another choice of orbitals often changes a share by 10 to 60% of itself, and typically moves a centre by 0.1 eV, or by 0.3 for an early metal's d and 0.7 for a metal's p."}, "notes": ["Our DFT code projects the states on free atoms' orbitals, made orthogonal by Löwdin's method, and our own script averages over energy, so counts and shares are approximate.", "A shell's centre is the mean energy of the middle 80% of its filled states, over all its element's atoms, and its marks are the means around their 10% and 90% points. Its count includes its share of the bonds, so a formally empty shell has one too.", "Energies are from the Fermi level, and states are counted down to −12 eV, or −17 for S 3p. A shell may have gaps between its marks, so its centre is a mean and needn't be a level. Weight in a distant band can pull a mark far out, and the centre too.", "Densities of states are of both spins, and are converged to about 5%, except beside narrow peaks and in dips. Those at the Fermi level are averaged over about 0.1 eV, so beside a steep edge they take in its tail.", "The rest of the states lies in shells that aren't named, such as most elements' outer s, or in no orbital, as between the atoms. Most metals' empty p shells aren't projected on, so their neighbours' counts and shares take in part of that weight."], "caution": "The crystal's structure or ground state is in some doubt; see the notes after the results.", "structure": {"cell": {"a": 3.913, "b": 5.227, "c": 5.32, "beta": 114.83}, "sites": [["Ni", "2a", 0, 0, 0], ["S", "4e", 0.1593, 0.1171, 0.6713]], "relaxed_in": "r²SCAN+rVV10", "starting_structure": "a calculated one from the Alexandria database"}, "values": {"filled_shells": {"Ni 3d": {"electrons_per_atom": 8.7, "centre_eV": -2.42, "lower_mark_eV": -4.9, "upper_mark_eV": -1.1}, "S 3p": {"electrons_per_atom": 4.3, "centre_eV": -5.2, "lower_mark_eV": -8.5, "upper_mark_eV": -2.1}}, "states_at_the_fermi_level_per_eV_per_atom": 0.046, "mean_states_per_eV_per_atom_in_ranges_from_the_fermi_level": {"−1.5 to 0 eV": 0.5, "−0.3 to 0 eV": 0.059, "0 to 0.3 eV": 0.22, "0 to 1.5 eV": 0.44}, "shares_at_the_fermi_level_percent": {"Ni 3d": 55, "S 3p": 37, "the rest": 8}, "states_at_the_fermi_level_per_eV_per_atom_of_its_element": {"Ni 3d": 0.077, "S 3p": 0.026}}, "ground_state": {"method": "r²SCAN+rVV10", "program": "our DFT code", "energy_above_hull_meV_per_atom": 109, "magnetic_order": "none"}, "notes_on_the_results": {"notes": ["Within 1.5 eV of the Fermi level the density of states, per eV and atom and averaged over about 0.1 eV, is highest (1.23) at −1.10 eV. It stays above half of that from −1.38 to −0.83 eV. Within 1.5 eV of the Fermi level it is lowest (0.036) at −0.05 eV.", "The remaining notes are on the crystal's structure and ground state.", "The crystal lies 109 meV per atom above another structure of this formula, a measured one (COD 9008392) in space group Pa-3.", "The ground state's bands, in r²SCAN+rVV10, touch or overlap only slightly, and that functional can close a real gap."]}, "run_times": {"this_property": ["Our DFT code, r²SCAN+rVV10 single point with density of states (6 atoms, 288 k-points, 3,276-point k-mesh for the density of states): 17 s on 16 vCPUs (AMD EPYC)."]}}